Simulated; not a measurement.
{"material": "amorphous SiO₂/largely crystalline HfO₂ with an oxide layer of 75% Ti and 25% Mo", "family": "dipole layers between amorphous silica and largely crystalline hafnia", "design": {"dopant": "Ti", "codopant": "Mo", "share": 25}, "added_cations_1e14_per_cm2": {"Mo": 1.81, "Ti": 5.44}, "method": "Learned potentials made this structure. NEP89 quenched the two films, and PET-MAD relaxed them, and then, with every mass set to 25 u, melted the middle of the stack at 5000 K, held it at 3200 K for 4.5 ps, cooled it to 1400 K in 9 ps and then to 100 K, and relaxed it. r²SCAN at 500 eV (PAW, Γ point, dipole correction) then relaxed it for up to 12 steps, towards 0.12 eV/Å. Atoms tagged 0 stayed where the potentials put them, and those tagged 2 moved as one body. The undoped stacks' and crystalline oxides' values were calculated beforehand in the DFT code, with the same PAW files. A threshold shift is the vacuum step of a blank, which is the same stack with a layer of HfO₂, less this stack's.", "check_against_measurements": "This method missed its check: for six elements, differences between mean shifts were 0.32 V off, where 0.25 was allowed and predicting no change gives 0.44. That supports a large change's direction, and not its size. The other quantities are unchecked. No measured shift was compared for Mo. Measured with Ti alone, in other stacks: about +0.25 V for 1 nm of its oxide (Maeng et al., Applied Physics Letters 96, 082905, 2010).", "limits": "There is no silicon channel, gate metal or fixed charge, and the layer was put at the interface by hand. The potentials have no explicit long-range electrostatics. PET-MAD's energies favour large dipoles more than r²SCAN's do, so it probably exaggerates differences between layers. The slab's free faces can set its gap. The melt's height is fixed by an assumed volume for each oxide, which the added thickness mostly repeats.", "note": "This is one small glass. Its step scatters from glass to glass by 0.6 to 1.2 V, depending on the layer, so only the mean of many is a prediction. A state's shares are as the DFT code divides it among the atoms, and another division would give other shares.", "zero_of_the_shifts": "The blank only adds HfO₂ to HfO₂, which should shift nothing, yet its vacuum step lies 0.26 ± 0.05 V from that of the stack with no layer, for an unknown cause. So the zero of these shifts is unsure by about that much, and those from the blank were mostly more negative than the measured ones. This layer's mean shift is negative from the blank and positive from the stack with no layer, so the calculation doesn't show which way it moves a threshold.", "threshold_shift_of_all_cells_V": {"mean": -0.128, "standard_error": 0.061, "cells": 125, "mean_from_the_stack_with_no_layer": 0.131}, "r2SCAN": {"vacuum_step_hafnia_less_silica_eV": -1.087, "slab_gap_eV": 2.327, "highest_filled_state_shares": {"O": 0.94, "Si": 0.0, "Hf": 0.04, "Ti": 0.01, "Mo": 0.0}, "lowest_empty_state_shares": {"O": 0.34, "Si": 0.0, "Hf": 0.02, "Ti": 0.12, "Mo": 0.51}, "threshold_shift_V": -0.432, "largest_force_left_eV_per_angstrom": 0.082, "dopants": {"Mo": {"effective_coordination_number": 3.96, "oxygen_bond_angstrom": 1.788, "share_of_its_oxygens_on_Si": 0.0, "share_of_its_oxygens_on_Hf": 0.44}, "Ti": {"effective_coordination_number": 4.55, "oxygen_bond_angstrom": 1.878, "share_of_its_oxygens_on_Si": 0.29, "share_of_its_oxygens_on_Hf": 0.33}}, "Si_O_Si_bridges": 45, "oxygens_on_one_Si": 6, "O_O_bonds": 0}, "structure_from_the_learned_potentials": {"cell_angstrom": [10.5, 10.5, 30.0], "elements": "O Si O Si O O O Si O O Si Si O O Si Si O Si O Si O O O O O O Si O O Si Si O Si O O O O O O O O O Si O Si Si Si Si O O O O O O O O Si Si O O O O Si Si O O Si O O O O Si O O Hf O Hf O O O O O O O Hf Hf O Hf O O O O O O O O O O O Hf O Hf O O O Hf Hf O Hf O Hf O O O O Hf O O O O O Hf Hf Hf O Hf O Hf O O O O O Hf Hf O Hf Hf Hf O Hf O Hf O O O O Ti O O O Ti O Ti Ti Mo O O O O O O O Ti O Ti Mo O O O", "tags": "10011010111001110001011000111001110010000001100101111000100010110011111012112111111111122212211122222221211122212221212122211111222121122221112211111111111111111111111111", "positions_angstrom": [[1.71, 10.428, 17.507], [8.084, 5.656, 6.892], [2.458, 1.23, 8.089], [10.291, 1.119, 12.67], [4.162, 6.194, 10.238], [4.621, 7.228, 5.797], [2.53, 2.862, 10.155], [8.967, 0.831, 7.477], [5.307, 8.972, 13.566], [3.942, 6.698, 12.892], [3.13, 3.262, 11.617], [7.81, 8.662, 7.094], [7.625, 8.585, 8.727], [8.229, 6.804, 10.743], [3.161, 6.233, 11.538], [6.361, 9.059, 9.852], [8.011, 5.58, 8.521], [2.859, 3.557, 6.059], [8.404, 7.239, 6.565], [8.238, 6.371, 13.768], [5.014, 1.647, 7.535], [9.31, 6.465, 14.972], [9.942, 2.717, 12.529], [6.356, 9.006, 6.462], [0.539, 3.223, 8.257], [4.599, 8.04, 8.261], [5.966, 2.248, 11.535], [9.165, 4.376, 10.573], [6.629, 6.398, 14.033], [5.016, 5.669, 6.211], [3.93, 6.607, 8.687], [5.612, 0.744, 12.08], [1.252, 7.387, 9.55], [2.598, 4.757, 11.885], [9.648, 1.973, 6.528], [4.716, 5.544, 7.789], [0.268, 0.68, 11.157], [10.43, 6.488, 9.245], [6.643, 5.344, 6.127], [5.637, 10.237, 9.05], [2.336, 6.854, 8.445], [2.965, 3.714, 7.671], [6.07, 1.26, 8.682], [7.37, 2.863, 12.055], [2.604, 0.78, 13.471], [10.417, 3.417, 6.738], [4.815, 8.59, 6.731], [8.486, 8.214, 11.49], [9.85, 0.458, 8.771], [9.789, 8.938, 10.974], [5.033, 8.79, 10.897], [2.629, 2.196, 12.695], [1.884, 7.126, 11.042], [3.967, 4.629, 5.464], [7.546, 1.38, 8.035], [0.984, 8.976, 9.336], [4.847, 9.778, 12.203], [3.644, 0.997, 6.946], [3.87, 9.921, 6.516], [9.304, 4.615, 6.508], [4.746, 3.275, 11.78], [1.226, 3.705, 5.756], [9.023, 5.79, 9.764], [8.764, 3.728, 12.028], [8.76, 9.914, 6.689], [3.258, 1.998, 5.7], [10.462, 10.062, 10.006], [3.279, 10.162, 12.485], [6.059, 2.222, 9.93], [8.598, 4.99, 13.015], [8.527, 7.808, 13.031], [2.073, 2.758, 8.623], [1.434, 2.472, 20.742], [3.216, 9.137, 22.714], [10.081, 1.195, 20.45], [8.426, 10.461, 20.895], [1.464, 8.023, 22.999], [4.941, 5.333, 20.605], [3.3, 1.954, 18.946], [0.78, 7.947, 16.327], [6.778, 7.836, 18.955], [5.196, 2.627, 20.818], [4.93, 7.863, 20.804], [4.692, 3.258, 17.12], [3.341, 6.731, 20.061], [10.055, 6.413, 20.378], [6.97, 2.597, 18.692], [10.214, 0.11, 24.102], [8.463, 4.207, 24.528], [4.962, 4.207, 24.536], [4.59, 10.318, 17.241], [8.466, 1.401, 24.477], [1.466, 9.461, 24.526], [9.927, 10.348, 18.862], [1.455, 7.586, 20.805], [2.128, 3.065, 16.901], [10.213, 9.137, 22.713], [8.462, 9.459, 24.528], [4.963, 6.65, 24.478], [3.215, 5.357, 24.104], [10.211, 1.36, 22.517], [3.216, 0.106, 24.105], [1.461, 6.651, 24.471], [8.387, 5.322, 20.339], [1.46, 1.403, 24.475], [8.4, 9.138, 19.385], [6.721, 6.336, 20.418], [7.929, 6.783, 17.069], [6.714, 0.108, 24.104], [3.216, 3.887, 22.713], [8.462, 2.772, 23.002], [10.128, 2.515, 18.676], [6.71, 3.888, 22.715], [3.216, 1.36, 22.522], [4.964, 9.458, 24.531], [1.157, 9.118, 18.993], [6.708, 6.611, 22.522], [6.874, 10.382, 18.842], [6.711, 9.139, 22.712], [3.185, 4.767, 18.993], [10.213, 6.609, 22.518], [8.462, 8.023, 23.002], [6.712, 5.356, 24.106], [1.603, 3.485, 18.941], [5.059, 0.092, 20.612], [5.144, 9.211, 19.058], [6.243, 5.246, 18.484], [3.02, 1.166, 16.963], [1.466, 4.209, 24.528], [3.215, 6.61, 22.521], [4.967, 1.401, 24.48], [2.095, 7.338, 18.43], [8.465, 6.648, 24.472], [3.105, 0.738, 20.552], [4.983, 3.812, 19.212], [10.215, 3.885, 22.713], [4.964, 8.02, 23.003], [1.465, 2.771, 23.001], [10.215, 5.357, 24.101], [0.623, 5.027, 19.54], [6.806, 1.25, 20.445], [8.652, 4.237, 17.043], [4.963, 2.77, 23.005], [6.712, 1.362, 22.52], [9.917, 7.773, 18.773], [3.368, 0.69, 14.937], [6.492, 0.291, 15.099], [4.986, 7.164, 14.306], [4.874, 5.776, 15.961], [3.164, 9.458, 19.499], [3.583, 8.183, 15.367], [9.435, 7.57, 16.378], [7.349, 9.3, 11.118], [2.425, 7.345, 16.613], [8.254, 0.21, 15.093], [3.631, 4.34, 16.094], [0.995, 0.645, 13.681], [4.479, 7.372, 18.223], [1.228, 10.408, 20.64], [3.694, 3.71, 14.55], [8.985, 0.467, 13.421], [8.413, 7.807, 20.93], [2.241, 5.582, 16.168], [6.155, 6.705, 17.348], [8.788, 9.218, 15.94], [5.06, 9.666, 15.536], [8.542, 2.74, 17.752], [8.598, 1.594, 16.376], [8.48, 2.454, 20.902], [5.971, 8.225, 16.014]]}, "structure_after_r2SCAN": {"cell_angstrom": [10.5, 10.5, 30.0], "elements": "O Si O Si O O O Si O O Si Si O O Si Si O Si O Si O O O O O O Si O O Si Si O Si O O O O O O O O O Si O Si Si Si Si O O O O O O O O Si Si O O O O Si Si O O Si O O O O Si O O Hf O Hf O O O O O O O Hf Hf O Hf O O O O O O O O O O O Hf O Hf O O O Hf Hf O Hf O Hf O O O O Hf O O O O O Hf Hf Hf O Hf O Hf O O O O O Hf Hf O Hf Hf Hf O Hf O Hf O O O O Ti O O O Ti O Ti Ti Mo O O O O O O O Ti O Ti Mo O O O", "tags": "10011010111001110001011000111001110010000001100101111000100010110011111012112111111111122212211122222221211122212221212122211111222121122221112211111111111111111111111111", "positions_angstrom": [[1.638, 10.754, 17.298], [8.084, 5.656, 6.892], [2.458, 1.23, 8.089], [10.277, 1.16, 12.606], [4.166, 6.2, 10.234], [4.621, 7.228, 5.797], [2.541, 2.893, 10.138], [8.967, 0.831, 7.477], [5.309, 9.089, 13.478], [3.947, 6.769, 12.856], [3.121, 3.324, 11.592], [7.81, 8.662, 7.094], [7.625, 8.585, 8.727], [8.234, 6.856, 10.728], [3.16, 6.275, 11.524], [6.372, 9.06, 9.841], [8.011, 5.58, 8.521], [2.859, 3.557, 6.059], [8.404, 7.239, 6.565], [8.27, 6.442, 13.795], [5.014, 1.647, 7.535], [9.36, 6.575, 14.98], [9.923, 2.758, 12.52], [6.356, 9.006, 6.462], [0.539, 3.223, 8.257], [4.599, 8.04, 8.261], [5.957, 2.309, 11.495], [9.154, 4.424, 10.597], [6.66, 6.526, 14.065], [5.016, 5.669, 6.211], [3.93, 6.607, 8.687], [5.591, 0.798, 11.998], [1.251, 7.391, 9.544], [2.574, 4.809, 11.858], [9.648, 1.973, 6.528], [4.716, 5.544, 7.789], [0.299, 0.736, 11.107], [10.43, 6.488, 9.245], [6.643, 5.344, 6.127], [5.637, 10.237, 9.05], [2.336, 6.854, 8.445], [2.965, 3.714, 7.671], [6.07, 1.26, 8.682], [7.348, 2.925, 12.048], [2.567, 0.827, 13.361], [10.417, 3.417, 6.738], [4.815, 8.59, 6.731], [8.496, 8.26, 11.484], [9.85, 0.458, 8.771], [9.8, 8.994, 10.988], [5.037, 8.798, 10.866], [2.574, 2.262, 12.644], [1.885, 7.168, 11.035], [3.967, 4.629, 5.464], [7.546, 1.38, 8.035], [0.984, 8.976, 9.336], [4.822, 9.844, 12.113], [3.644, 0.997, 6.946], [3.87, 9.921, 6.516], [9.304, 4.615, 6.508], [4.733, 3.328, 11.748], [1.226, 3.705, 5.756], [9.014, 5.82, 9.766], [8.745, 3.784, 12.047], [8.76, 9.914, 6.689], [3.258, 1.998, 5.7], [10.483, 10.081, 9.996], [3.246, 10.221, 12.368], [6.065, 2.268, 9.895], [8.582, 5.034, 13.056], [8.56, 7.854, 13.018], [2.073, 2.758, 8.623], [1.334, 2.787, 20.515], [3.123, 9.446, 22.492], [9.987, 1.493, 20.233], [8.339, 10.757, 20.655], [1.37, 8.332, 22.778], [4.843, 5.611, 20.415], [3.22, 2.254, 18.74], [0.756, 8.274, 16.144], [6.694, 8.101, 18.762], [5.109, 2.909, 20.6], [4.832, 8.152, 20.604], [4.6, 3.531, 16.93], [3.25, 7.001, 19.867], [9.97, 6.716, 20.165], [6.905, 2.821, 18.435], [10.121, 0.419, 23.881], [8.37, 4.517, 24.307], [4.868, 4.516, 24.314], [4.521, 10.577, 17.073], [8.372, 1.711, 24.256], [1.373, 9.771, 24.305], [9.844, 10.639, 18.642], [1.351, 7.887, 20.592], [2.037, 3.324, 16.69], [10.12, 9.446, 22.492], [8.369, 9.768, 24.307], [4.87, 6.959, 24.257], [3.122, 5.666, 23.883], [10.118, 1.669, 22.296], [3.123, 0.416, 23.884], [1.368, 6.96, 24.25], [8.311, 5.627, 20.159], [1.366, 1.712, 24.253], [8.31, 9.434, 19.146], [6.634, 6.611, 20.225], [7.864, 6.994, 16.938], [6.621, 0.417, 23.883], [3.123, 4.197, 22.492], [8.369, 3.081, 22.781], [10.016, 2.82, 18.431], [6.617, 4.198, 22.493], [3.122, 1.67, 22.301], [4.871, 9.767, 24.31], [1.087, 9.425, 18.759], [6.615, 6.92, 22.301], [6.776, 10.653, 18.632], [6.618, 9.448, 22.491], [3.07, 5.051, 18.805], [10.12, 6.919, 22.297], [8.369, 8.332, 22.781], [6.619, 5.666, 23.885], [1.488, 3.78, 18.719], [4.973, 0.37, 20.41], [5.052, 9.477, 18.873], [6.171, 5.48, 18.324], [2.981, 1.443, 16.774], [1.373, 4.518, 24.307], [3.122, 6.92, 22.299], [4.874, 1.71, 24.259], [2.012, 7.625, 18.244], [8.372, 6.958, 24.251], [3.025, 1.032, 20.341], [4.86, 4.094, 19.016], [10.122, 4.195, 22.492], [4.87, 8.33, 22.782], [1.372, 3.081, 22.779], [10.122, 5.666, 23.88], [0.506, 5.328, 19.287], [6.716, 1.533, 20.228], [8.444, 4.437, 16.696], [4.87, 3.079, 22.784], [6.619, 1.672, 22.299], [9.832, 8.042, 18.502], [3.374, 0.81, 14.792], [6.439, 0.475, 14.935], [4.997, 7.301, 14.244], [4.771, 6.021, 15.837], [3.076, 9.763, 19.279], [3.555, 8.401, 15.218], [9.42, 7.762, 16.349], [7.356, 9.336, 11.101], [2.361, 7.591, 16.43], [8.195, 0.333, 14.951], [3.496, 4.574, 15.905], [0.969, 0.664, 13.619], [4.398, 7.612, 18.068], [1.141, 10.716, 20.415], [3.605, 3.954, 14.361], [8.954, 0.479, 13.279], [8.35, 8.119, 20.697], [2.125, 5.836, 15.969], [6.085, 6.939, 17.193], [8.7, 9.379, 15.884], [4.989, 9.877, 15.397], [8.445, 2.965, 17.47], [8.574, 1.766, 16.139], [8.385, 2.75, 20.679], [5.917, 8.445, 15.911]]}, "run_times": ["melt and quench of 2 cells with the learned potential PET-MAD, 64 runs (170 atoms): 2,052 to 5,872 s each on 4 vCPUs (AMD EPYC, Intel Xeon).", "r²SCAN relaxation, 127 runs (170 atoms): 117 to 719 s each on 16 vCPUs (AMD EPYC, Intel Xeon).", "HSE06 single point, 4 runs (170 atoms): 478 to 1,026 s each on 16 vCPUs (AMD EPYC, Intel Xeon)."]}